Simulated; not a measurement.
{"formula": "Ti6Ni5Pt", "space_group": "P-1", "property": "orbital make-up of the electronic states", "method": {"name": "r²SCAN, with Löwdin's projections of the states", "program": "our DFT code", "known_error": "In our tests on 61 crystals, our DFT code and VASP agreed within 0.05 eV on a centre and 1 point on a share nine times in ten, but another choice of orbitals often changes a share by 10 to 60% of itself, and typically moves a centre by 0.1 eV, or by 0.3 for an early metal's d and 0.7 for a metal's p."}, "notes": ["Our DFT code projects the states on free atoms' orbitals, made orthogonal by Löwdin's method, and our own script averages over energy, so counts and shares are approximate.", "A shell's centre is the mean energy of the middle 80% of its filled states, over all its element's atoms, and its marks are the means around their 10% and 90% points. Its count includes its share of the bonds, so a formally empty shell has one too.", "Energies are from the Fermi level, and states are counted down to −12 eV, or −17 for Ti 3d. A shell may have gaps between its marks, so its centre is a mean and needn't be a level. Weight in a distant band can pull a mark far out, and the centre too.", "Densities of states are of both spins, and are converged to about 5%, except beside narrow peaks and in dips. Those at the Fermi level are averaged over about 0.1 eV, so beside a steep edge they take in its tail.", "The rest of the states lies in shells that aren't named, such as most elements' outer s, or in no orbital, as between the atoms. Most metals' empty p shells aren't projected on, so their neighbours' counts and shares take in part of that weight.", "These states are calculated without spin–orbit coupling, which would split Pt 5d.", "The remaining notes are on the crystal's structure and ground state.", "r²SCAN can give a metal moments that are too large, or that the real one lacks, and can choose the wrong order."], "caution": "The crystal's structure or ground state is in some doubt; see the notes after the results.", "values": {"filled_shells": {"Ti 3d": {"electrons_per_atom": 2.9, "centre_eV": -2.14, "lower_mark_eV": -4.5, "upper_mark_eV": -0.3}, "Ni 3d": {"electrons_per_atom": 8.8, "centre_eV": -2.39, "lower_mark_eV": -3.5, "upper_mark_eV": -1.2}, "Pt 5d": {"electrons_per_atom": 8.9, "centre_eV": -4.57, "lower_mark_eV": -5.4, "upper_mark_eV": -2.4}}, "states_at_the_fermi_level_per_eV_per_atom": 0.79, "mean_states_per_eV_per_atom_in_ranges_from_the_fermi_level": {"−1.5 to 0 eV": 0.84, "−0.3 to 0 eV": 0.87, "0 to 0.3 eV": 0.65, "0 to 1.5 eV": 1.1}, "shares_at_the_fermi_level_percent": {"Ti 3d": 55, "Ni 3d": 25, "Pt 5d": 2, "the rest": 18}, "states_at_the_fermi_level_per_eV_per_atom_of_its_element": {"Ti 3d": 0.87, "Ni 3d": 0.47, "Pt 5d": 0.2}}, "structure": {"cell": {"a": 4.248, "b": 6.333, "c": 7.16, "alpha": 115.65, "beta": 105.41, "gamma": 91.26}, "sites": [["Ti", "2i", 0.1419, 0.4061, 0.3353], ["Ti", "2i", 0.1823, 0.9305, 0.3683], ["Ti", "2i", 0.4714, 0.2184, 0.9569], ["Ni", "1a", 0, 0, 0], ["Ni", "2i", 0.3798, 0.3889, 0.6898], ["Ni", "2i", 0.3966, 0.8003, 0.6868], ["Pt", "1c", 0, 0.5, 0]], "relaxed_in": "r²SCAN", "starting_structure": "a calculated one from the Alexandria database"}, "ground_state": {"method": "r²SCAN", "program": "our DFT code", "energy_above_hull_meV_per_atom": 42, "magnetic_order": "antiferromagnetic", "kind_of_order_is_decided_in_this_method": false}, "notes_on_the_results": {"notes": ["Within 1.5 eV of the Fermi level the density of states, per eV and atom and averaged over about 0.1 eV, is highest (1.34) at +0.90 eV. Within 1.5 eV of the Fermi level it is lowest (0.61) at +0.20 eV.", "The remaining notes are on the crystal's structure and ground state.", "The magnetic order is undecided, since the lowest states are too close to rank with confidence."]}, "run_times": {"this_property": ["Our DFT code, r²SCAN single point with density of states (24 atoms, 180 k-points, 960-point k-mesh for the density of states, spin-polarised): 6.0 min on 16 vCPUs (AMD EPYC)."]}}